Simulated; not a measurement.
{"formula": "EuLu2Te4", "space_group": "P2/m", "property": "band gap", "method": {"name": "HSE06, without phonons or spin–orbit coupling", "program": "our DFT code", "known_error": "In our tests on three rock-salt chalcogenides of divalent europium, HSE06's gap was 1 to 1.5 eV narrower than the measured one, and we have no test on its other compounds."}, "notes": ["With divalent europium this gap depends on the code: VASP's is usually about 0.3 eV narrower than our DFT code's.", "Spin–orbit coupling, which is left out, may narrow this gap.", "In our tests on 257 tellurides, it took 0.2 eV off the gap in the median, and up to 0.6.", "HSE06 with spin–orbit coupling isn't set up here for magnets.", "The remaining notes are on the crystal's structure and ground state.", "r²SCAN can make the volume of a compound of divalent Eu 5% too small."], "caution": "The crystal's structure or ground state is in some doubt; see the notes after the results.", "values": {"band_gap_eV": 0.82, "gap_type": "direct", "valence_top_at": "Γ", "conduction_bottom_at": "Γ", "least_direct_gap_eV": 0.82, "band_gap_with_spin_orbit_eV": null}, "structure": {"cell": {"a": 7.397, "b": 4.335, "c": 7.8, "beta": 107.88}, "sites": [["Eu", "1a", 0, 0, 0], ["Lu", "1f", 0, 0.5, 0.5], ["Lu", "1g", 0.5, 0, 0.5], ["Te", "2m", 0.2462, 0, 0.7296], ["Te", "2n", 0.2645, 0.5, 0.2654]], "relaxed_in": "r²SCAN+rVV10", "starting_structure": "a guess, made by putting other elements into another crystal's structure, and relaxing or resizing it with learned potentials"}, "ground_state": {"method": "r²SCAN+rVV10", "program": "our DFT code", "energy_above_hull_meV_per_atom": 18, "band_gap_eV": 0.0, "band_gap_with_spin_orbit_eV": 0.0, "magnetic_order": "ferromagnetic", "kind_of_order_is_decided_in_this_method": false}, "notes_on_the_results": {"notes": ["Both edges belong to the majority spin.", "The structure was relaxed as a metal's, since r²SCAN+rVV10 leaves it no gap.", "The remaining notes are on the crystal's structure and ground state.", "The crystal lies 18 meV per atom above another structure of this formula, one built by analogy with a form of BaLu₂Te₄, in space group Pnma.", "The magnetic order is undecided, since the lowest states are too close to rank with confidence.", "r²SCAN puts europium's filled 4f states too high, which often closes a gap, and then makes its magnetic order unreliable. In that functional the crystal's electrons nearly fill whole bands, so the real one may well be a semiconductor.", "Spin–orbit coupling takes the ground state's density of states at the Fermi level from 0.12 to 0.52 per eV per atom. So large a change may come from a sharp peak, and is then unreliable.", "r²SCAN+rVV10 can choose the wrong magnetic order in a metal."]}, "run_times": {"this_property": ["Our DFT code, HSE06 single point with band energies, 3 runs (7 atoms, 72 k-points, spin-polarised): from 64 s (bands at 6 k-points) to 81 s (bands at 5 k-points) on 16 vCPUs (Intel Xeon), summing to 3.8 min.", "Our DFT code, PBEsol+U single point, 2 runs (7 atoms, 12 k-points, spin-polarised): 7 to 9 s each on 4 vCPUs (Intel Xeon).", "Our DFT code, PBEsol+U search for the lowest filling of the orbitals (7 atoms, 12 k-points, spin-polarised, light settings): 31 s on 4 vCPUs (Intel Xeon).", "Together these used 63 vCPU-minutes."]}}